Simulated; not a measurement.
{"formula": "Ta2FeNi", "space_group": "Amm2", "property": "electric field gradients and quadrupole couplings", "method": {"name": "r²SCAN", "program": "our DFT code", "known_error": "In our tests on 74 crystals, 83 quadrupole couplings of various elements lay typically 10% from the measured ones, and within 25% four times in five, though small ones can be far off."}, "notes": ["The gradients are for atoms at rest. Vzz is the tensor's principal value of largest size. A coupling is the size of eQVzz/h, for the isotope's tabulated quadrupole moment Q (Stone, IAEA, INDC(NDS)-0833, 2021). A site's number counts its element's sites in the structure's order.", "Spin–orbit coupling is left out, which can move the gradients at and beside Ta. In our tests it moved some heavy elements' by next to nothing, and Bi's in Bi₂Se₃ by over half.", "The gradient at Ni is less sure than the known error says. In our repeats of gradients over 0.3 × 10²¹ V/m² that passed our other checks, our DFT code's and VASP's sizes differed by over a quarter at 17 of 48 sites of Ni and 12 of 44 of Ir, against 4% of all others.", "The remaining notes are on the crystal's structure and ground state.", "r²SCAN puts the magnetic metals Cr, Fe and Co too low in energy beside many of their compounds, so one that has been made can seem unstable, most of all where that element is among its competing phases."], "caution": "Some of these results are doubtful; see the notes after them.", "values": {"sites": {"Ta1": {"Vzz_1e21_V_per_m2": -11.7, "asymmetry": 0.12, "isotope": "181Ta", "quadrupole_coupling_size_MHz": 900, "highest_NQR_line_MHz": 193}, "Ta2": {"Vzz_1e21_V_per_m2": 5.48, "asymmetry": 0.27, "isotope": "181Ta", "quadrupole_coupling_size_MHz": 420, "highest_NQR_line_MHz": 89.3}, "Fe": {"Vzz_1e21_V_per_m2": 4.93, "asymmetry": 0.49}, "Ni": {"Vzz_1e21_V_per_m2": 4.45, "asymmetry": 0.42, "Vzz_axis": "along b", "isotope": "61Ni", "quadrupole_coupling_size_MHz": 17.4, "highest_NQR_line_MHz": 8.97}}}, "structure": {"cell": {"a": 4.026, "b": 2.972, "c": 9.496}, "sites": [["Ta", "2a", 0, 0, 0], ["Ta", "2b", 0.5, 0, 0.2884], ["Fe", "2a", 0, 0, 0.7386], ["Ni", "2b", 0.5, 0, 0.5625]], "relaxed_in": "r²SCAN", "starting_structure": "a calculated one from the Alexandria database"}, "ground_state": {"method": "r²SCAN", "program": "our DFT code", "energy_above_hull_meV_per_atom": 124, "magnetic_order": "none"}, "notes_on_the_results": {"notes": ["By Löwdin's projections, Ni's d orbitals hold 8.75 electrons, and dxy + dx²−y² − (dxz + dyz)/2 − dz² is −0.06, with z along the axis of Vzz. These counts move charge from anions to cations, so they compare only between sites with like neighbours, and to about 0.03 electron. A positive imbalance makes Vzz more positive, but uneven p orbitals, which aren't counted, often outweigh it.", "At Ta1, Ta2 and Fe, a coarser mesh of k-points may change the gradient by up to a quarter, or by 0.04 × 10²¹ V/m² where it is small."]}, "run_times": {"this_property": ["Our DFT code, r²SCAN single point with electric field gradients, 2 runs (4 atoms): 24 s (6,804 k-points) and 47 s (18,468 k-points) on 16 vCPUs (AMD EPYC).", "Our DFT code, r²SCAN single point (4 atoms, 3,888 k-points): 68 s on 4 vCPUs (Intel Xeon).", "Together these used 23 vCPU-minutes."]}}